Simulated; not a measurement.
{"property": "core-level binding energies and their shifts (XPS)", "surface": "hydroxylated wurtzite ZnO(0001), with 5.6 bridging OH per nm²", "species": "What this step leaves on the surface.", "step": "First ligand exchange, on hydroxylated wurtzite ZnO(0001), with 5.6 bridging OH per nm²: In(acac)₃ binds at O–H and loses acac as Hacac", "equation": "O–H* + In(acac)₃ → O–In(acac)₂* + Hacac", "notation": "A star marks what is bound to the surface. acac is acetylacetonato.", "molecules": ["In(acac)₃, tris(acetylacetonato)indium", "Hacac, acetylacetone (enol)"], "structure_from": "r²SCAN+rVV10 in our DFT code relaxed it, after a search with a learned potential. In that functional the step's energy is -0.86 eV, where a negative one is downhill. That doesn't show that the step occurs, and the product may have lower forms.", "series": ["Core levels after a step on several surfaces: In(acac)₃ binds at X–H and loses acac as Hacac, changing the surface", "Core levels after a step on hydroxylated wurtzite ZnO(0001), with 5.6 bridging OH per nm²: InL₃ binds at O–H and loses L as HL, changing the ligand L"], "slab": "The slab was cut from the bulk crystal, with 4 bilayers, of which the lowest 2 are held. It has one OH for every two top Zn, at places that were sought with the learned potential PET-MAD and ranked in r²SCAN+rVV10. Its back has H on half of the O, which fills its bands. Here its cell has 58 O, 48 Zn, 25 H, In and 10 C in all, on 1.08 nm², which makes 0.92 of the added species per nm². The slab is undoped, so the field of the crystal's spontaneous polarisation isn't screened by carriers.", "definition": "A binding energy is the energy that takes one electron out of that atom's core shell, with the other electrons relaxed and the nuclei held, as in the main line of an X-ray photoelectron spectrum (XPS). It counts from the clean face's vacuum level, with the substrate's own lines held where they are on the clean face, as spectra are aligned in practice. A measured spectrum counts from the sample's Fermi level, and so lies several eV lower, so it's the distances between the lines here, the substrate's included, that compare with one. A shift is this line less the other, so that a positive one is a higher binding energy. Its initial-state part is the change in the depth of the shell's Kohn–Sham level without a hole, and its final-state part is the rest, which is negative where the hole is better screened. Satellites, multiplets and vibrations are left out.", "method": "Plane-wave PAW DFT in VASP 6.6.1, in r²SCAN, HSE06 and PBEsol, all on that one structure, with a cutoff of 450 eV, real-space projectors, Gaussian smearing of 0.05 eV, the Γ point, and the Coulomb kernel cut off across the vacuum. The PAW files are O, Zn, H, In_d and C. Each energy is the difference of two self-consistent total energies, with and without the hole (ΔSCF). The hole is spherical and has no spin, and the rest of the core is frozen. The runs have no spin. The electron leaves the slab. Our own classical correction turns the thin slab, with a hole in every cell, into a thick solid with one hole. It treats the hole as a charge in a layered dielectric (after Komsa and Pasquarello, Phys. Rev. Lett. 110, 095505, 2013), whose permittivity is the slab's own answer to a field in r²SCAN. With a hole the bands' fillings are held, with few or no empty bands, so VASP's warnings of too few bands and of their order are expected. The energy is minimised until a step gains under 3 meV, or for at most 16 steps (twice, if those still gain over 30), in PBEsol from the ground state's orbitals, and then in each other functional from the last one's. That aims at the state which grows out of the ground state, though where the hole pulls an empty level down, electrons can drift into it. Charges are Bader's, from critic2, and count the hole's own. They're only a rough guide to a shift, since a hole makes its atom's basin swell, and the border between two atoms of one element moves easily. So a species' gain of Bader electrons overstates what the hole draws from the slab, most of all where its atom is bonded to the surface. A bond here is a distance within about 0.4 Å of the sum of two covalent radii.", "scale": "The calculation gives only differences, so each functional is made to match one measured line of each element, which no shift depends on: In 3d5/2 at 443.9 eV from the Fermi level in indium (as given by the X-Ray Data Booklet), with HSE06 made to match r²SCAN on InMe3 gas instead; O 1s at 539.9 eV in H2O gas (as given by Ozaki et al., 2016); C 1s at 290.84 eV in CH4 gas (as given by Wang and Chong, 2025); Zn 2p3/2 at 1021.8 eV from the Fermi level in zinc (as given by the X-Ray Data Booklet), with HSE06 made to match r²SCAN on ZnMe2 gas instead. ", "known_errors": "Our lab check was on OH, water and small molecules on oxides, half of them on TiO₂. r²SCAN missed 14 measured shifts between two lines of one element in one sample by 0.30 eV on average, or 11% of their mean size (HSE06 by 0.31 eV and PBEsol by 0.29 eV), and by 1.1 at most, and had the right sign in 14 of the 14 of 0.2 eV or more. It missed 4 distances between lines of unlike elements by 0.34 eV on average, or 0.16% (HSE06 by 0.26 eV and PBEsol by 0.53 eV), and by 0.5 at most. That met our own marks. It had no case like this one, with such a species on this sort of substrate, so these values' errors may be larger. The scale of In and Zn is set in a metallic crystal, and carries over to other materials less well. On such scales r²SCAN's binding energies of gases were off from measurements by -0.1 to +0.1 eV for Sn, -1.2 to -0.3 eV for Ti, -1.1 to -0.3 eV for Cr, +0.3 to +0.4 eV for Fe and +0.2 to +0.9 eV for Co (at most 0.3%), and no other element was tested. A distance between such a line and another element's has that error too, and shifts between like compounds should be surer. On the molecules by which we chose the PAW files, r²SCAN's shifts differed on average from those of all-electron PySCF, whose whole core relaxes, by 0.04 eV for In (2%; 3 molecules; 0.08 eV in the final-state part alone), 0.03 eV for O (2%; 8 molecules; 0.05 eV in the final-state part alone), 0.05 eV for C (1%; 10 molecules; 0.03 eV in the final-state part alone) and 0.14 eV for Zn (6%; 3 molecules; 0.29 eV in the final-state part alone). In tests on a few insulators and semiconductors, a line moved by 0.03 eV on average and 0.16 at most with the holes twice as far apart, at the same coverage (21 holes, in PBEsol); by 0.03 eV on average and 0.10 at most with a thicker slab (9 holes, in PBEsol); by 0.01 eV on average and 0.08 at most with a finer k-mesh (15 holes, in PBEsol); by 0.03 eV on average and 0.13 at most with a cutoff of 600 eV and exact projectors (9 holes, in r²SCAN). Between our thin slabs of one compound, the distance of the substrate's own lines from each other varies by up to about 0.4 eV (0.7 in SrTiO₃). No shift of a surface species from a free molecule was checked against measurements, and such a one also has the error of the face's vacuum level. The lines are for this coverage, and include the field of the species in the other cells. In three PBEsol tests outside metals, a quarter of the coverage moved a line by 0.14 to 0.37 eV, or 14 to 27% of the species' change to the vacuum level. A line also depends on its structure: bonds 0.02 Å shorter moved one molecule's Hf 4f by 0.22 eV.", "substrate": {"about": "Its own lines are of a hole on one atom near the clean slab's middle, which is only 5 Å under its outermost atoms, moved by their initial-state shifts to the mean of that element's atoms there.", "doubt": "This polar slab has a field of its own, which tilted the inner levels by about 0.14 eV a bilayer in a PBEsol test of one ending. That lowers the top's lines against the substrate's own by roughly 0.2 eV, which isn't taken out, and can be most of a shift.", "binding_energy_eV": {"Zn 2p3/2": {"r²SCAN": 1024.07, "HSE06": 1024.06, "PBEsol": 1024.09}, "O 1s": {"r²SCAN": 533.28, "HSE06": 533.11, "PBEsol": 533.52}}, "standard_deviation_of_those_atoms'_levels_in_r²SCAN_eV": {"Zn": 0.13, "O": 0.07}, "electronic_permittivity_in_the_slab's_middle_in_r²SCAN": 4.6, "change_of_the_vacuum_level_from_the_clean_face's_in_r²SCAN_eV": 0.6}, "lines": [{"line": "In 3d5/2", "atom": "In1", "which_is": "In in C10H14InO4, bonded to 4 O, and to 2 O of the surface", "atoms_like_it_with_itself": 1, "bond_lengths_ang": {"O": [2.16, 2.18, 2.18, 2.2], "surface O": [2.05, 2.17]}, "height_over_the_clean_face's_outermost_heavy_atom_ang": 1.6, "binding_energy_eV": {"r²SCAN": 447.77, "HSE06": 447.86, "PBEsol": 447.66}, "shifts": [{"from": "free In(acac)3's In bonded to 6 O", "eV": {"r²SCAN": -2.01, "HSE06": -1.99, "PBEsol": -2.06}, "initial-state_part_in_r²SCAN_eV": -1.01, "final-state_part_in_r²SCAN_eV": -1.0}], "in_r²SCAN": {"bader_charge_without_and_with_the_hole_e": [2.01, 2.47], "species'_gain_of_bader_electrons_with_the_hole": 0.28, "correction_for_the_hole's_images_already_included_eV": 3.4}}, {"line": "O 1s", "atom": "O2", "which_is": "O in C10H14InO4, bonded to C and In", "atoms_like_it_with_itself": 4, "bond_lengths_ang": {"C": [1.27], "In": [2.16]}, "height_over_the_clean_face's_outermost_heavy_atom_ang": 3.4, "binding_energy_eV": {"r²SCAN": 535.24, "HSE06": 535.23, "PBEsol": 535.24}, "shifts": [{"from": "the substrate's own line", "eV": {"r²SCAN": 1.96, "HSE06": 2.12, "PBEsol": 1.72}, "initial-state_part_in_r²SCAN_eV": 0.98, "final-state_part_in_r²SCAN_eV": 0.98}, {"from": "free In(acac)3's O bonded to C and In", "eV": {"r²SCAN": -1.54, "HSE06": -1.49, "PBEsol": -1.62}, "initial-state_part_in_r²SCAN_eV": -0.66, "final-state_part_in_r²SCAN_eV": -0.88}], "in_r²SCAN": {"bader_charge_without_and_with_the_hole_e": [-1.22, -0.73], "species'_gain_of_bader_electrons_with_the_hole": 0.16, "range_of_the_like_atoms'_initial-state_shifts_from_this_one_eV": [-0.08, 0.19], "correction_for_the_hole's_images_already_included_eV": 3.59}}, {"line": "C 1s", "atom": "C3", "which_is": "C in C10H14InO4, bonded to O and 2 C", "atoms_like_it_with_itself": 4, "bond_lengths_ang": {"O": [1.27], "C": [1.41, 1.5]}, "height_over_the_clean_face's_outermost_heavy_atom_ang": 2.5, "rerun": "So r²SCAN and HSE06 were run again from r²SCAN's own ground state, which stops sooner, with less of that transfer, and those are the values here. Where a transfer is real, the first value may be the better one. PBEsol's correction for the images takes the new dipole too. At first r²SCAN gave 290.29 eV.", "doubt": "Its energy was slow to settle, probably as electrons drifted into a level that the hole pulls down. So every functional's value may include some or all of that transfer, and a measured line may be split, or lie higher. ", "binding_energy_eV": {"r²SCAN": 290.56, "HSE06": 290.82, "PBEsol": 290.43}, "shifts": [{"from": "free In(acac)3's C bonded to O and 2 C", "eV": {"r²SCAN": -1.67, "HSE06": -1.59, "PBEsol": -1.77}, "initial-state_part_in_r²SCAN_eV": -0.6, "final-state_part_in_r²SCAN_eV": -1.07}], "in_r²SCAN": {"bader_charge_without_and_with_the_hole_e": [0.73, -0.36], "species'_gain_of_bader_electrons_with_the_hole": 0.25, "range_of_the_like_atoms'_initial-state_shifts_from_this_one_eV": [-0.03, 0.11], "correction_for_the_hole's_images_already_included_eV": 3.45}}, {"line": "C 1s", "atom": "C4", "which_is": "C in C10H14InO4, bonded to 3 H and C", "atoms_like_it_with_itself": 4, "bond_lengths_ang": {"H": [1.09, 1.09, 1.09], "C": [1.51]}, "height_over_the_clean_face's_outermost_heavy_atom_ang": 3.8, "binding_energy_eV": {"r²SCAN": 289.05, "HSE06": 289.17, "PBEsol": 288.97}, "shifts": [{"from": "free In(acac)3's C bonded to 3 H and C", "eV": {"r²SCAN": -1.39, "HSE06": -1.32, "PBEsol": -1.47}, "initial-state_part_in_r²SCAN_eV": -0.55, "final-state_part_in_r²SCAN_eV": -0.84}], "in_r²SCAN": {"bader_charge_without_and_with_the_hole_e": [0.01, -1.08], "species'_gain_of_bader_electrons_with_the_hole": 0.12, "range_of_the_like_atoms'_initial-state_shifts_from_this_one_eV": [-0.04, 0.09], "correction_for_the_hole's_images_already_included_eV": 3.67}}, {"line": "C 1s", "atom": "C5", "which_is": "C in C10H14InO4, bonded to H and 2 C", "atoms_like_it_with_itself": 2, "bond_lengths_ang": {"H": [1.08], "C": [1.41, 1.41]}, "height_over_the_clean_face's_outermost_heavy_atom_ang": 3.0, "binding_energy_eV": {"r²SCAN": 287.92, "HSE06": 287.98, "PBEsol": 287.95}, "shifts": [{"from": "free In(acac)3's C bonded to H and 2 C", "eV": {"r²SCAN": -1.49, "HSE06": -1.43, "PBEsol": -1.56}, "initial-state_part_in_r²SCAN_eV": -0.55, "final-state_part_in_r²SCAN_eV": -0.94}], "in_r²SCAN": {"bader_charge_without_and_with_the_hole_e": [0.0, -1.25], "species'_gain_of_bader_electrons_with_the_hole": 0.14, "correction_for_the_hole's_images_already_included_eV": 3.56}}, {"line": "O 1s", "atom": "O6", "which_is": "surface O bonded to H and Zn, and to In of the species", "atoms_like_it_with_itself": 1, "bond_lengths_ang": {"H": [0.96], "Zn": [1.99], "species In": [2.17]}, "height_over_the_clean_face's_outermost_heavy_atom_ang": 0.5, "binding_energy_eV": {"r²SCAN": 534.72, "HSE06": 534.69, "PBEsol": 534.69}, "shifts": [{"from": "the substrate's own line", "eV": {"r²SCAN": 1.44, "HSE06": 1.57, "PBEsol": 1.17}, "initial-state_part_in_r²SCAN_eV": 0.36, "final-state_part_in_r²SCAN_eV": 1.08}], "in_r²SCAN": {"bader_charge_without_and_with_the_hole_e": [-1.26, null], "correction_for_the_hole's_images_already_included_eV": 3.25}}, {"line": "Zn 2p3/2", "atom": "Zn7", "which_is": "surface Zn bonded to 4 O", "atoms_like_it_with_itself": 2, "bond_lengths_ang": {"O": [1.98, 1.99, 2.04, 2.06]}, "height_over_the_clean_face's_outermost_heavy_atom_ang": -1.2, "binding_energy_eV": {"r²SCAN": 1024.37, "HSE06": 1024.44, "PBEsol": 1024.3}, "shifts": [{"from": "the substrate's own line", "eV": {"r²SCAN": 0.3, "HSE06": 0.38, "PBEsol": 0.21}, "initial-state_part_in_r²SCAN_eV": 0.19, "final-state_part_in_r²SCAN_eV": 0.11}], "in_r²SCAN": {"bader_charge_without_and_with_the_hole_e": [1.29, 1.85], "range_of_the_like_atoms'_initial-state_shifts_from_this_one_eV": [0.0, 0.27], "correction_for_the_hole's_images_already_included_eV": 3.1}}, {"line": "O 1s", "atom": "O8", "which_is": "surface O bonded to 3 Zn, and to In of the species", "atoms_like_it_with_itself": 1, "bond_lengths_ang": {"Zn": [2.03, 2.06, 2.16], "species In": [2.05]}, "height_over_the_clean_face's_outermost_heavy_atom_ang": -0.1, "binding_energy_eV": {"r²SCAN": 532.58, "HSE06": 532.49, "PBEsol": 532.83}, "shifts": [{"from": "the substrate's own line", "eV": {"r²SCAN": -0.69, "HSE06": -0.63, "PBEsol": -0.7}, "initial-state_part_in_r²SCAN_eV": -0.64, "final-state_part_in_r²SCAN_eV": -0.05}], "in_r²SCAN": {"bader_charge_without_and_with_the_hole_e": [-1.25, -0.8], "correction_for_the_hole's_images_already_included_eV": 3.21}}], "agreement_of_the_functionals": {"shifts_whose_sign_they_agree_on": 9, "shifts_whose_sign_they_disagree_on": 0, "their_mean_span": "0.19 eV, or 14% of the shifts' mean size"}, "clean_face's_top_atoms'_binding_energies_in_r²SCAN_eV": ["O bonded to H and 3 Zn, 0.0 Å deep: 534.63", "Zn bonded to 5 O, 1.1 Å deep: 1024.53", "Zn bonded to 4 O, 1.4 Å deep: 1024.38", "O bonded to 4 Zn, 1.7 Å deep: 533.29", "O bonded to 4 Zn, 2.1 Å deep: 533.06"], "structure": {"about": "In Å, with z along the outward normal. The atoms with lines are numbered, and the rest of the species and the slab's nearest atoms follow.", "cell_ang": [[11.174, 0.0, 0.0], [-5.587, 9.677, 0.0], [0.0, 0.0, 27.0]], "atoms": ["In1 0.00 0.00 0.00", "O2 -0.48 -1.18 1.75", "C3 -1.84 2.33 0.90", "C4 1.60 3.54 2.14", "C5 -0.75 3.05 1.41", "O6 -1.17 -1.48 -1.07", "Zn7 1.63 -0.35 -2.86", "O8 0.62 1.00 -1.68", "C 0.57 2.59 1.58", "O 1.00 1.43 1.30", "C -3.20 2.95 0.97", "O -1.80 1.17 0.38", "H 2.13 3.05 2.96", "H 1.16 4.47 2.49", "H 2.34 3.75 1.37", "H -0.96 4.04 1.79", "H -3.91 2.21 1.36", "H -3.22 3.84 1.60", "H -3.55 3.23 -0.03", "C 3.13 -3.22 0.03", "C 1.93 -2.41 0.43", "O 1.77 -1.30 -0.16", "C 1.09 -2.95 1.42", "C -0.02 -2.33 2.02", "C -0.75 -3.07 3.11", "H 2.82 -4.12 -0.52", "H 3.79 -2.62 -0.60", "H 3.68 -3.56 0.91", "H 1.36 -3.92 1.80", "H -0.33 -4.05 3.31", "H -1.80 -3.17 2.82", "H -0.73 -2.47 4.02", "H -1.97 -1.70 -0.59", "O -0.13 -0.59 -3.72", "O 2.73 1.22 -3.41", "Zn -1.18 -2.04 -2.98", "Zn -0.95 1.05 -2.98", "O 2.57 -2.11 -3.26", "Zn 1.50 2.70 -2.67", "H 6.02 -2.08 -0.64", "H -4.97 1.25 -0.71", "Zn 4.54 -2.08 -2.97", "H 0.29 4.16 -0.66", "O 6.14 -2.10 -1.60", "O -5.11 4.75 -1.49", "H -5.36 5.21 -0.69", "Zn -4.04 5.87 -2.87", "O -0.21 2.71 -3.71", "Zn -3.95 2.60 -2.87", "O -4.94 1.18 -1.67", "Zn 2.65 1.16 -5.39", "O -2.95 4.26 -3.35", "O -3.07 -2.14 -3.45", "Zn 2.61 -2.11 -5.33", "O 1.76 -0.49 -6.07", "Zn -1.02 4.30 -2.97"]}, "run_times": ["the ground state of a slab in VASP, in PBEsol and then r²SCAN and then HSE06, with its answer to a field (142 atoms): 2,554 s on 16 vCPUs (AMD EPYC).", "a core hole of a slab in VASP, in PBEsol and then r²SCAN and then HSE06, 8 runs (142 atoms): 1,362 to 5,956 s each on 16 vCPUs (AMD EPYC, Intel Xeon).", "a core hole of a slab in VASP, in r²SCAN and then HSE06 (142 atoms): 2,655 s on 16 vCPUs (AMD EPYC)."]}